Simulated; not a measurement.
{"material": "amorphous BGaO₃ on GaN", "family": "amorphous insulators on GaN and silicon carbide", "design": {"channel": "GaN", "host": "B", "guest": "Ga", "share": 0.5, "nitrogen": 0}, "what": "one cell of amorphous BGaO₃", "formula": "Ga25B25O75", "method": "Quenched from the melt with the learned potential PET-MAD, which also gave the vibrations, and relaxed with its cell in r²SCAN (our DFT code). The gap with vibrations is from one snapshot, so its difference from the gap at rest is noisy. A gap is at Γ. It passes over one filled level for every 20 anions, and up to as many empty ones that are spread over fewer than ten atoms. The optical permittivity is from r²SCAN in VASP.", "check_against_measurements": {"summary": "Barriers for holes were compared with 18 photoemission values from three groups, mostly of simple oxides on GaN. A change of insulator within one group's values was 0.63 eV off, against 1.03 eV for predicting no change, but among the metal oxides alone it was hardly better than predicting no change. Barriers for electrons failed the same check (1.6 eV off, no better than no change), and oxynitrides, the interface's own dipole and the other properties are unchecked.", "properties": {"barrier for holes": {"bar": "missed, with an error in a change of 0.63 eV, where 0.5 was allowed and predicting no change gives 1.03", "least_change_taken_as_resolved": "0.65 eV"}}, "failed": {"barrier for electrons": "an error in a change of 1.63 eV, against a bar of 0.50 and 1.60 for predicting no change"}}, "known_limit": "Against 12 measured cases on GaN and SiC, ten of this method's conduction edges were within about 0.8 eV, as often high as low. MgO's was about 3 eV too low, and that of an oxide of Al and Ti 1.5 eV too high. So a change in the barrier for electrons between insulators was no better than predicting none.", "caveats": ["By our own rule, a cell is partly crystallised if its cations' strongest Bragg peak is over half a perfect crystal's. Glassy ones have 0.15 to 0.4 of it, and some lie between.", "The hybrid's gaps of these glasses can miss those of real films by about 2 eV either way. Silica's is 9.9 eV against a measured 8.9 (Afanas'ev and Stesmans, 2000), and MgO's barriers on GaN are 2.3 eV for holes and 0.1 for electrons, against a measured 1.2 and 2.8 (Supardan and colleagues, 2019)."], "quench_ps": 14.7, "partly_crystallised": false, "density_g_cm3": 3.237, "optical_permittivity_zz": 2.52, "gap_ev": {"r2scan": 3.697, "hse06": 4.877, "dielectric_dependent_pbe0": 7.134, "dielectric_dependent_pbe0_with_vibrations": 7.023}, "cations": {"B": {"anions_around": 3.08, "median_bond_angstrom": 1.369}, "Ga": {"anions_around": 4.32, "median_bond_angstrom": 1.874}}, "largest_force_left_ev_angstrom": 0.049, "structure_from_learned_potential": {"lattice_angstrom": [[11.816, 0.0, 0.0], [0.0, 11.816, 0.0], [0.0, 0.0, 11.816]], "sites_fractional": [["B", 0.0837, 0.8258, 0.2151], ["O", 0.2053, 0.9985, 0.7944], ["O", 0.8851, 0.4599, 0.3061], ["O", 0.6517, 0.9005, 0.339], ["Ga", 0.9441, 0.8389, 0.6966], ["B", 0.9533, 0.665, 0.1626], ["O", 0.1434, 0.2055, 0.9637], ["Ga", 0.7697, 0.2556, 0.9808], ["Ga", 0.453, 0.3795, 0.7517], ["Ga", 0.2976, 0.552, 0.2721], ["Ga", 0.2421, 0.1913, 0.0761], ["O", 0.8127, 0.0257, 0.2218], ["O", 0.2234, 0.2912, 0.2031], ["O", 0.758, 0.532, 0.7862], ["O", 0.7033, 0.2103, 0.4936], ["B", 0.2692, 0.4857, 0.6907], ["Ga", 0.7469, 0.9744, 0.0765], ["O", 0.796, 0.3682, 0.0869], ["B", 0.1339, 0.4996, 0.4483], ["Ga", 0.7192, 0.0392, 0.3532], ["O", 0.3712, 0.9451, 0.2425], ["Ga", 0.6748, 0.7528, 0.2847], ["O", 0.5927, 0.0164, 0.0997], ["O", 0.8202, 0.5552, 0.5625], ["O", 0.4555, 0.6453, 0.086], ["O", 0.5911, 0.437, 0.7925], ["O", 0.5934, 0.5185, 0.0093], ["Ga", 0.9388, 0.0512, 0.9216], ["O", 0.7714, 0.329, 0.8459], ["O", 0.1791, 0.5525, 0.6821], ["Ga", 0.6811, 0.6099, 0.5137], ["O", 0.9783, 0.6918, 0.6418], ["O", 0.7785, 0.7298, 0.9572], ["Ga", 0.8749, 0.282, 0.7323], ["O", 0.8092, 0.9265, 0.935], ["O", 0.5956, 0.6524, 0.6541], ["O", 0.2389, 0.5276, 0.4111], ["O", 0.354, 0.1156, 0.7224], ["O", 0.4125, 0.7394, 0.6155], ["B", 0.0659, 0.2643, 0.9031], ["Ga", 0.1353, 0.6957, 0.6609], ["O", 0.773, 0.6708, 0.3841], ["O", 0.49, 0.3017, 0.6166], ["Ga", 0.1725, 0.0831, 0.4696], ["B", 0.0154, 0.4494, 0.8172], ["B", 0.33, 0.7824, 0.5409], ["Ga", 0.5142, 0.1382, 0.0305], ["B", 0.5146, 0.7025, 0.58], ["B", 0.9391, 0.0121, 0.5067], ["Ga", 0.6334, 0.3999, 0.0866], ["O", 0.4376, 0.2364, 0.3703], ["O", 0.0207, 0.0778, 0.4629], ["O", 0.8161, 0.1142, 0.0068], ["O", 0.8364, 0.2071, 0.2879], ["O", 0.9431, 0.9175, 0.5649], ["O", 0.0475, 0.3819, 0.2178], ["B", 0.2034, 0.3353, 0.5504], ["O", 0.213, 0.4878, 0.1627], ["O", 0.1733, 0.7724, 0.2602], ["B", 0.1613, 0.392, 0.1914], ["B", 0.2821, 0.0273, 0.2392], ["O", 0.0, 0.9796, 0.794], ["O", 0.9707, 0.2059, 0.859], ["O", 0.4062, 0.2684, 0.8452], ["O", 0.9657, 0.4063, 0.7161], ["B", 0.4858, 0.6842, 0.1944], ["B", 0.4026, 0.1564, 0.8299], ["O", 0.2449, 0.0525, 0.1344], ["B", 0.4962, 0.1393, 0.3947], ["B", 0.2613, 0.0393, 0.7028], ["O", 0.6169, 0.4645, 0.4658], ["O", 0.7347, 0.3667, 0.6633], ["O", 0.0766, 0.3781, 0.8866], ["O", 0.2403, 0.2263, 0.5197], ["Ga", 0.5312, 0.9465, 0.2348], ["O", 0.3829, 0.6796, 0.2674], ["Ga", 0.8953, 0.5796, 0.4285], ["O", 0.4427, 0.0813, 0.9048], ["B", 0.9835, 0.4745, 0.2409], ["B", 0.0301, 0.0132, 0.1429], ["O", 0.6419, 0.3762, 0.2431], ["Ga", 0.381, 0.2965, 0.2424], ["Ga", 0.5595, 0.4842, 0.3228], ["O", 0.1035, 0.8228, 0.7582], ["O", 0.4789, 0.092, 0.4971], ["B", 0.7904, 0.7325, 0.0715], ["O", 0.9894, 0.1183, 0.184], ["B", 0.7106, 0.4159, 0.7718], ["B", 0.5264, 0.6138, 0.002], ["O", 0.2363, 0.0184, 0.5949], ["B", 0.7914, 0.1537, 0.5408], ["O", 0.5722, 0.0955, 0.3152], ["B", 0.1081, 0.9346, 0.7859], ["O", 0.4186, 0.4446, 0.2693], ["O", 0.556, 0.6972, 0.4722], ["O", 0.4011, 0.2198, 0.1062], ["O", 0.3655, 0.8433, 0.4505], ["Ga", 0.8947, 0.5716, 0.7087], ["O", 0.2454, 0.07, 0.3378], ["O", 0.8548, 0.1668, 0.6341], ["Ga", 0.6142, 0.5993, 0.8], ["O", 0.0693, 0.9405, 0.2244], ["O", 0.9922, 0.5578, 0.8361], ["O", 0.9963, 0.7708, 0.1594], ["O", 0.1203, 0.3904, 0.4943], ["Ga", 0.3112, 0.8125, 0.3142], ["O", 0.5844, 0.6172, 0.2487], ["O", 0.0451, 0.5714, 0.4371], ["O", 0.7496, 0.8173, 0.1394], ["B", 0.8847, 0.1213, 0.2276], ["O", 0.6146, 0.2574, 0.0183], ["O", 0.5362, 0.7947, 0.1997], ["B", 0.8024, 0.8198, 0.8875], ["O", 0.014, 0.5787, 0.2075], ["O", 0.8209, 0.0552, 0.4762], ["O", 0.5356, 0.6739, 0.904], ["O", 0.3675, 0.5053, 0.7454], ["Ga", 0.6318, 0.3342, 0.5547], ["O", 0.8193, 0.7992, 0.7765], ["Ga", 0.7979, 0.3459, 0.2426], ["Ga", 0.388, 0.1886, 0.5749], ["O", 0.0237, 0.9872, 0.0332], ["O", 0.8465, 0.6438, 0.1228], ["O", 0.2632, 0.3759, 0.6403], ["O", 0.219, 0.7643, 0.5563]]}, "structure_after_r2scan": {"lattice_angstrom": [[11.545, 0.018, -0.227], [0.018, 12.055, 0.267], [-0.227, 0.267, 11.855]], "sites_fractional": [["B", 0.0796, 0.8201, 0.22], ["O", 0.2131, 0.9901, 0.7963], ["O", 0.8866, 0.4575, 0.3089], ["O", 0.6554, 0.8966, 0.3387], ["Ga", 0.9407, 0.8393, 0.7033], ["B", 0.9452, 0.667, 0.1652], ["O", 0.1513, 0.1894, 0.9567], ["Ga", 0.7732, 0.2561, 0.9871], ["Ga", 0.4506, 0.3767, 0.7474], ["Ga", 0.2959, 0.5543, 0.2636], ["Ga", 0.2409, 0.1914, 0.0809], ["O", 0.8166, 0.0259, 0.2281], ["O", 0.223, 0.2979, 0.1942], ["O", 0.7608, 0.5272, 0.7853], ["O", 0.7036, 0.2238, 0.4886], ["B", 0.2638, 0.4849, 0.6821], ["Ga", 0.7505, 0.9798, 0.0799], ["O", 0.8011, 0.3663, 0.09], ["B", 0.1392, 0.5068, 0.4428], ["Ga", 0.7204, 0.0331, 0.3537], ["O", 0.3668, 0.9446, 0.2434], ["Ga", 0.6772, 0.7553, 0.2816], ["O", 0.595, 0.0214, 0.1071], ["O", 0.8242, 0.5467, 0.5601], ["O", 0.4589, 0.657, 0.0753], ["O", 0.5906, 0.4333, 0.7965], ["O", 0.5923, 0.5221, 0.0104], ["Ga", 0.9403, 0.047, 0.9238], ["O", 0.7766, 0.3272, 0.8496], ["O", 0.1726, 0.5526, 0.6668], ["Ga", 0.6817, 0.6075, 0.5096], ["O", 0.969, 0.6955, 0.6503], ["O", 0.7666, 0.7436, 0.9563], ["Ga", 0.8721, 0.2795, 0.7324], ["O", 0.806, 0.9357, 0.936], ["O", 0.5988, 0.6429, 0.6484], ["O", 0.245, 0.5351, 0.4052], ["O", 0.3566, 0.1166, 0.7269], ["O", 0.4122, 0.7314, 0.612], ["B", 0.0693, 0.2518, 0.9001], ["Ga", 0.1315, 0.6973, 0.6607], ["O", 0.7759, 0.6701, 0.3825], ["O", 0.4885, 0.303, 0.6158], ["Ga", 0.1733, 0.0855, 0.4717], ["B", 0.0199, 0.4388, 0.8184], ["B", 0.3262, 0.7796, 0.5381], ["Ga", 0.5152, 0.1436, 0.0368], ["B", 0.5149, 0.6976, 0.5744], ["B", 0.9364, 0.0165, 0.5126], ["Ga", 0.637, 0.4008, 0.0839], ["O", 0.4452, 0.2394, 0.3708], ["O", 0.0179, 0.0808, 0.4658], ["O", 0.8193, 0.1157, 0.011], ["O", 0.8447, 0.2031, 0.2885], ["O", 0.9417, 0.9221, 0.5718], ["O", 0.042, 0.3854, 0.21], ["B", 0.2028, 0.3364, 0.5441], ["O", 0.2072, 0.4926, 0.1556], ["O", 0.1724, 0.7608, 0.2575], ["B", 0.1573, 0.3963, 0.1828], ["B", 0.2785, 0.0276, 0.2496], ["O", 0.0042, 0.9716, 0.8047], ["O", 0.972, 0.1972, 0.8541], ["O", 0.4053, 0.2674, 0.8441], ["O", 0.9673, 0.401, 0.717], ["B", 0.4872, 0.6889, 0.1858], ["B", 0.4012, 0.1575, 0.8342], ["O", 0.228, 0.0583, 0.1487], ["B", 0.4994, 0.1399, 0.3995], ["B", 0.267, 0.0362, 0.7066], ["O", 0.6155, 0.4684, 0.4605], ["O", 0.7314, 0.3662, 0.667], ["O", 0.0797, 0.3645, 0.8909], ["O", 0.2393, 0.2288, 0.5195], ["Ga", 0.5287, 0.9462, 0.236], ["O", 0.3835, 0.6789, 0.2551], ["Ga", 0.8969, 0.5742, 0.4269], ["O", 0.4395, 0.0844, 0.9157], ["B", 0.9802, 0.4757, 0.2384], ["B", 0.0366, 0.0107, 0.1525], ["O", 0.6455, 0.3784, 0.2416], ["Ga", 0.3848, 0.3006, 0.2407], ["Ga", 0.5643, 0.487, 0.3128], ["O", 0.106, 0.8203, 0.7591], ["O", 0.4827, 0.0946, 0.504], ["B", 0.7822, 0.7409, 0.0703], ["O", 0.9982, 0.1134, 0.1918], ["B", 0.7114, 0.4132, 0.7745], ["B", 0.5251, 0.6173, 0.9946], ["O", 0.2435, 0.0195, 0.5978], ["B", 0.7883, 0.1601, 0.54], ["O", 0.5699, 0.0906, 0.3219], ["B", 0.1131, 0.9281, 0.7901], ["O", 0.419, 0.4468, 0.2608], ["O", 0.5547, 0.6985, 0.4676], ["O", 0.4018, 0.2157, 0.1142], ["O", 0.3621, 0.8366, 0.4451], ["Ga", 0.8981, 0.5641, 0.7074], ["O", 0.2559, 0.0683, 0.3496], ["O", 0.8536, 0.1688, 0.6353], ["Ga", 0.6123, 0.5922, 0.7976], ["O", 0.0706, 0.9318, 0.2357], ["O", 0.0018, 0.5456, 0.8348], ["O", 0.985, 0.7721, 0.1665], ["O", 0.1235, 0.3944, 0.4785], ["Ga", 0.3137, 0.8057, 0.3074], ["O", 0.5888, 0.6218, 0.2424], ["O", 0.0497, 0.58, 0.4388], ["O", 0.7491, 0.8231, 0.1385], ["B", 0.8917, 0.1185, 0.2328], ["O", 0.6148, 0.2619, 0.021], ["O", 0.5333, 0.7992, 0.1965], ["B", 0.7933, 0.8341, 0.8869], ["O", 0.0095, 0.5799, 0.2079], ["O", 0.8145, 0.0609, 0.4815], ["O", 0.5303, 0.6694, 0.8905], ["O", 0.3653, 0.5024, 0.7387], ["Ga", 0.6295, 0.3387, 0.5516], ["O", 0.8084, 0.8179, 0.7772], ["Ga", 0.8033, 0.3409, 0.2467], ["Ga", 0.3907, 0.1866, 0.5779], ["O", 0.0226, 0.9854, 0.0441], ["O", 0.8361, 0.648, 0.1212], ["O", 0.2571, 0.3759, 0.638], ["O", 0.2127, 0.7704, 0.5572]]}, "run_times": ["r²SCAN and HSE06 on the channel's crystal in our DFT code (4 atoms): 11 s on 16 vCPUs (Intel Xeon).", "melt, quench and vibrations of the glass with PET-MAD, 6 runs (125 atoms): 2,624 to 2,868 s each on 4 vCPUs (AMD EPYC).", "r²SCAN relaxation of the glass in our DFT code, 6 runs (125 atoms): 252 to 735 s each on 16 vCPUs (AMD EPYC).", "levels of the glass in our DFT code, once with HSE06 and twice with dielectric-dependent PBE0, 6 runs (125 atoms): 274 to 539 s each on 16 vCPUs (AMD EPYC, Intel Xeon).", "melt and quench of the insulator on the channel with PET-MAD, 10 runs (312 atoms): 1,412 to 2,368 s each on 16 vCPUs (AMD EPYC).", "r²SCAN relaxation of the stack in our DFT code, 10 runs (402 atoms): 424 to 1,030 s each on 16 vCPUs (Intel Xeon)."]}